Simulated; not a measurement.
{"series": "The ions of Ir(cod)X, in the gas", "what_changes": "the ligand X", "about": "These values are gathered from the members' own records, and the series may have further members that aren't given here. A pair of members is compared in the methods that have both. The methods disagree on it if two put it in opposite orders, each by more than any stated margin, and it's otherwise too close to tell if one is within that margin. Signs are counted likewise. A percentage is null where the mean size is within the margin. Agreement between methods doesn't show that they're right.", "quantities": [{"quantity": "the vertical ionisation energy, in eV", "methods_and_checks": ["Single points in PySCF, in a triple-zeta basis with diffuse functions (quadruple zeta for CCSD(T)), on ωB97X-D3(BJ) structures, with a shared spin–orbit shift and, unless the value is vertical, zero-point energy. A member may never have been made. The check that follows covers only the members that are marked as within it. On 24 measured vertical ionisation energies of transition metals' compounds (d⁰ and d¹⁰ halides and oxides, metallocenes and two carbonyls), ωB97M-V is off by a mean of 0.22 eV (2.3%), which passes the limit of 5% that was set beforehand, as do its trends."], "members": [{"member": "IrCp(cod) (X = Cp)", "ωB97M-V": 7.21, "PBE0-D3(BJ)": 7.07, "r²SCAN-D4": 7.0, "B2GP-PLYP-D3(BJ)": 7.17}, {"member": "Ir(MeCp)(cod) (X = MeCp, methylcyclopentadienyl)", "ωB97M-V": 7.1, "PBE0-D3(BJ)": 6.96, "r²SCAN-D4": 6.88, "B2GP-PLYP-D3(BJ)": 7.06}, {"member": "Ir(EtCp)(cod) (X = EtCp, ethylcyclopentadienyl)", "ωB97M-V": 7.07, "PBE0-D3(BJ)": 6.91, "r²SCAN-D4": 6.84, "B2GP-PLYP-D3(BJ)": 7.02}, {"member": "Ir(C5Me5)(cod) (X = C5Me5, pentamethylcyclopentadienyl)", "ωB97M-V": 6.68, "PBE0-D3(BJ)": 6.5, "r²SCAN-D4": 6.4, "B2GP-PLYP-D3(BJ)": 6.6}, {"member": "Ir(acac)(cod) (X = acac, acetylacetonato)", "ωB97M-V": 6.9, "PBE0-D3(BJ)": 6.82, "r²SCAN-D4": 6.78, "B2GP-PLYP-D3(BJ)": 7.15}, {"member": "Ir(hfac)(cod) (X = hfac, hexafluoroacetylacetonato)", "ωB97M-V": 7.55, "PBE0-D3(BJ)": 7.5, "r²SCAN-D4": 7.47, "B2GP-PLYP-D3(BJ)": 7.82}, {"member": "Ir(Me-amd)(cod) (X = Me-amd, N,N'-dimethylacetamidinato)", "ωB97M-V": 6.62, "PBE0-D3(BJ)": 6.54, "r²SCAN-D4": 6.47, "B2GP-PLYP-D3(BJ)": 6.86}], "agreement": {"margin": 0.05, "all methods": {"on_each_member's_sign": {"agree": 7, "disagree": 0}, "on_each_pair's_order": {"agree": 16, "disagree": 3, "too_close_to_tell": 2}}, "PBE0-D3(BJ) against ωB97M-V": {"on_each_member's_sign": {"agree": 7, "disagree": 0}, "on_each_pair's_order": {"agree": 19, "disagree": 0, "too_close_to_tell": 2}, "mean_difference": -0.119, "mean_absolute_difference_as_percent_of_the_mean_size": 1.7, "mean_absolute_difference_in_changes_between_members_as_percent_of_their_mean_size": 15.1}, "r²SCAN-D4 against ωB97M-V": {"on_each_member's_sign": {"agree": 7, "disagree": 0}, "on_each_pair's_order": {"agree": 19, "disagree": 1, "too_close_to_tell": 1}, "mean_difference": -0.184, "mean_absolute_difference_as_percent_of_the_mean_size": 2.6, "mean_absolute_difference_in_changes_between_members_as_percent_of_their_mean_size": 22.0}, "B2GP-PLYP-D3(BJ) against ωB97M-V": {"on_each_member's_sign": {"agree": 7, "disagree": 0}, "on_each_pair's_order": {"agree": 16, "disagree": 3, "too_close_to_tell": 2}, "mean_difference": 0.0786, "mean_absolute_difference_as_percent_of_the_mean_size": 2.0, "mean_absolute_difference_in_changes_between_members_as_percent_of_their_mean_size": 47.7}}}, {"quantity": "the adiabatic ionisation energy, in eV", "methods_and_checks": ["Single points in PySCF, in a triple-zeta basis with diffuse functions (quadruple zeta for CCSD(T)), on ωB97X-D3(BJ) structures, with a shared spin–orbit shift and, unless the value is vertical, zero-point energy. A member may never have been made. Each ion has the lowest form that any start reached. Other isomers weren't searched for, and may lie lower. The check that follows covers only the members that are marked as within it. On 23 measured adiabatic ionisation energies of transition metals' compounds (small oxides, carbonyls, Cp compounds and three monofluorides), ωB97M-V is off by a mean of 0.22 eV (2.9%), which passes the limit of 5% that was set beforehand, as do its trends."], "members": [{"member": "IrCp(cod) (X = Cp)", "ωB97M-V": 6.68, "PBE0-D3(BJ)": 6.65, "r²SCAN-D4": 6.62, "B2GP-PLYP-D3(BJ)": 6.78}, {"member": "Ir(MeCp)(cod) (X = MeCp, methylcyclopentadienyl)", "ωB97M-V": 6.58, "PBE0-D3(BJ)": 6.53, "r²SCAN-D4": 6.49, "B2GP-PLYP-D3(BJ)": 6.66}, {"member": "Ir(EtCp)(cod) (X = EtCp, ethylcyclopentadienyl)", "ωB97M-V": 6.56, "PBE0-D3(BJ)": 6.51, "r²SCAN-D4": 6.47, "B2GP-PLYP-D3(BJ)": 6.63}, {"member": "Ir(C5Me5)(cod) (X = C5Me5, pentamethylcyclopentadienyl)", "ωB97M-V": 6.21, "PBE0-D3(BJ)": 6.13, "r²SCAN-D4": 6.06, "B2GP-PLYP-D3(BJ)": 6.23}, {"member": "Ir(acac)(cod) (X = acac, acetylacetonato)", "ωB97M-V": 6.73, "PBE0-D3(BJ)": 6.7, "r²SCAN-D4": 6.69, "B2GP-PLYP-D3(BJ)": 7.02}, {"member": "Ir(hfac)(cod) (X = hfac, hexafluoroacetylacetonato)", "ωB97M-V": 7.37, "PBE0-D3(BJ)": 7.36, "r²SCAN-D4": 7.37, "B2GP-PLYP-D3(BJ)": 7.69}, {"member": "Ir(Me-amd)(cod) (X = Me-amd, N,N'-dimethylacetamidinato)", "ωB97M-V": 6.38, "PBE0-D3(BJ)": 6.29, "r²SCAN-D4": 6.23, "B2GP-PLYP-D3(BJ)": 6.68}], "agreement": {"margin": 0.05, "all methods": {"on_each_member's_sign": {"agree": 7, "disagree": 0}, "on_each_pair's_order": {"agree": 17, "disagree": 0, "too_close_to_tell": 4}}, "PBE0-D3(BJ) against ωB97M-V": {"on_each_member's_sign": {"agree": 7, "disagree": 0}, "on_each_pair's_order": {"agree": 19, "disagree": 0, "too_close_to_tell": 2}, "mean_difference": -0.0486, "mean_absolute_difference_as_percent_of_the_mean_size": 0.7, "mean_absolute_difference_in_changes_between_members_as_percent_of_their_mean_size": 8.4}, "r²SCAN-D4 against ωB97M-V": {"on_each_member's_sign": {"agree": 7, "disagree": 0}, "on_each_pair's_order": {"agree": 19, "disagree": 0, "too_close_to_tell": 2}, "mean_difference": -0.0829, "mean_absolute_difference_as_percent_of_the_mean_size": 1.2, "mean_absolute_difference_in_changes_between_members_as_percent_of_their_mean_size": 16.3}, "B2GP-PLYP-D3(BJ) against ωB97M-V": {"on_each_member's_sign": {"agree": 7, "disagree": 0}, "on_each_pair's_order": {"agree": 17, "disagree": 0, "too_close_to_tell": 4}, "mean_difference": 0.169, "mean_absolute_difference_as_percent_of_the_mean_size": 2.5, "mean_absolute_difference_in_changes_between_members_as_percent_of_their_mean_size": 36.5}}}, {"quantity": "the adiabatic electron affinity, in eV", "methods_and_checks": ["Single points in PySCF, in a triple-zeta basis with diffuse functions (quadruple zeta for CCSD(T)), on ωB97X-D3(BJ) structures, with a shared spin–orbit shift and, unless the value is vertical, zero-point energy. A member may never have been made. Each ion has the lowest form that any start reached. Other isomers weren't searched for, and may lie lower. The check that follows covers only the members that are marked as within it. On 36 measured adiabatic electron affinities of transition metals' compounds (mostly oxides and carbonyls, with only two halides), ωB97M-V is off by a mean of 0.20 eV (9.8%), which passes the limit of 12% that was set beforehand, as do its trends."], "members": [{"member": "IrCp(cod) (X = Cp)", "note": "In ωB97M-V the anion lies above the neutral and a free electron, so it's at best metastable.", "ωB97M-V": -0.75, "PBE0-D3(BJ)": -0.68, "r²SCAN-D4": -0.5, "B2GP-PLYP-D3(BJ)": -0.68}, {"member": "Ir(MeCp)(cod) (X = MeCp, methylcyclopentadienyl)", "note": "In ωB97M-V the anion lies above the neutral and a free electron, so it's at best metastable.", "ωB97M-V": -0.79, "PBE0-D3(BJ)": -0.72, "r²SCAN-D4": -0.53, "B2GP-PLYP-D3(BJ)": -0.72}, {"member": "Ir(EtCp)(cod) (X = EtCp, ethylcyclopentadienyl)", "note": "In ωB97M-V the anion lies above the neutral and a free electron, so it's at best metastable.", "ωB97M-V": -0.79, "PBE0-D3(BJ)": -0.73, "r²SCAN-D4": -0.53, "B2GP-PLYP-D3(BJ)": -0.73}, {"member": "Ir(C5Me5)(cod) (X = C5Me5, pentamethylcyclopentadienyl)", "note": "No form of Ir(C5Me5)(cod)⁻ was found that holds its electron and lies less than 1 eV above Ir(C5Me5)(cod), in ωB97X-D3(BJ) and without zero-point energy."}, {"member": "Ir(acac)(cod) (X = acac, acetylacetonato)", "ωB97M-V": 0.2, "PBE0-D3(BJ)": 0.31, "r²SCAN-D4": 0.42, "B2GP-PLYP-D3(BJ)": 0.18}, {"member": "Ir(hfac)(cod) (X = hfac, hexafluoroacetylacetonato)", "ωB97M-V": 1.74, "PBE0-D3(BJ)": 1.79, "r²SCAN-D4": 1.87, "B2GP-PLYP-D3(BJ)": 1.65}, {"member": "Ir(Me-amd)(cod) (X = Me-amd, N,N'-dimethylacetamidinato)", "note": "In ωB97M-V the anion lies above the neutral and a free electron, so it's at best metastable. Ir(Me-amd)(cod)⁻ holds its electron so weakly that more diffuse functions might bind it markedly more.", "ωB97M-V": -0.42, "PBE0-D3(BJ)": -0.22, "r²SCAN-D4": -0.09, "B2GP-PLYP-D3(BJ)": -0.29}], "agreement": {"margin": 0.05, "all methods": {"on_each_member's_sign": {"agree": 6, "disagree": 0}, "on_each_pair's_order": {"agree": 12, "disagree": 0, "too_close_to_tell": 3}}, "PBE0-D3(BJ) against ωB97M-V": {"on_each_member's_sign": {"agree": 6, "disagree": 0}, "on_each_pair's_order": {"agree": 12, "disagree": 0, "too_close_to_tell": 3}, "mean_difference": 0.0933, "mean_absolute_difference_as_percent_of_the_mean_size": 11.9, "mean_absolute_difference_in_changes_between_members_as_percent_of_their_mean_size": 5.6}, "r²SCAN-D4 against ωB97M-V": {"on_each_member's_sign": {"agree": 6, "disagree": 0}, "on_each_pair's_order": {"agree": 12, "disagree": 0, "too_close_to_tell": 3}, "mean_difference": 0.242, "mean_absolute_difference_as_percent_of_the_mean_size": 30.9, "mean_absolute_difference_in_changes_between_members_as_percent_of_their_mean_size": 7.1}, "B2GP-PLYP-D3(BJ) against ωB97M-V": {"on_each_member's_sign": {"agree": 6, "disagree": 0}, "on_each_pair's_order": {"agree": 12, "disagree": 0, "too_close_to_tell": 3}, "mean_difference": 0.0367, "mean_absolute_difference_as_percent_of_the_mean_size": 9.4, "mean_absolute_difference_in_changes_between_members_as_percent_of_their_mean_size": 8.7}}}, {"quantity": "the peak of the total cross section for ionisation by electrons, in Å²", "methods_and_checks": ["The binary-encounter-Bethe (BEB) model, on PySCF's Hartree–Fock orbitals with its threshold moved to DFT's ionisation energy, or on G₀W₀'s levels from ωB97X-D3(BJ). Both have core potentials beyond Ne. On 1 measured peak cross section of a transition metal's compound, BEB on Hartree–Fock's levels is off by 0.30 Å² (2.0%), but that is too few to judge."], "members": [{"member": "IrCp(cod) (X = Cp)", "BEB on Hartree–Fock's levels": 36.3, "BEB on G₀W₀'s levels": 43.2}, {"member": "Ir(MeCp)(cod) (X = MeCp, methylcyclopentadienyl)", "BEB on Hartree–Fock's levels": 38.9, "BEB on G₀W₀'s levels": 46.3}, {"member": "Ir(EtCp)(cod) (X = EtCp, ethylcyclopentadienyl)", "BEB on Hartree–Fock's levels": 41.4, "BEB on G₀W₀'s levels": 49.2}, {"member": "Ir(C5Me5)(cod) (X = C5Me5, pentamethylcyclopentadienyl)", "BEB on Hartree–Fock's levels": 49.4, "BEB on G₀W₀'s levels": 58.9}, {"member": "Ir(acac)(cod) (X = acac, acetylacetonato)", "BEB on Hartree–Fock's levels": 39.8, "BEB on G₀W₀'s levels": 47.2}, {"member": "Ir(hfac)(cod) (X = hfac, hexafluoroacetylacetonato)", "BEB on Hartree–Fock's levels": 39.0, "BEB on G₀W₀'s levels": 46.6}, {"member": "Ir(Me-amd)(cod) (X = Me-amd, N,N'-dimethylacetamidinato)", "BEB on Hartree–Fock's levels": 40.6, "BEB on G₀W₀'s levels": 48.1}], "agreement": {"BEB on G₀W₀'s levels against BEB on Hartree–Fock's levels": {"on_each_member's_sign": {"agree": 7, "disagree": 0}, "on_each_pair's_order": {"agree": 21, "disagree": 0}, "mean_difference": 7.73, "mean_absolute_difference_as_percent_of_the_mean_size": 19.0, "mean_absolute_difference_in_changes_between_members_as_percent_of_their_mean_size": 19.2}}}, {"quantity": "the mean static electronic polarisability, in Å³", "methods_and_checks": ["ωB97M-V without its VV10 term, in PySCF, with all electrons in x2c-TZVPPall and diffuse functions. The polarisability is the electronic part alone, from the dipole in small static fields. The check that follows covers only the members that are marked as within it. On 16 measured polarisabilities (of hydrides, halides, three metallocenes and OsO4), ωB97M-V is off by a mean of 0.31 Å³ (3.6%), which passes the limit of 6% that was set beforehand, as do its trends."], "members": [{"member": "IrCp(cod) (X = Cp)", "ωB97M-V": 25.7}, {"member": "Ir(MeCp)(cod) (X = MeCp, methylcyclopentadienyl)", "ωB97M-V": 27.6}, {"member": "Ir(EtCp)(cod) (X = EtCp, ethylcyclopentadienyl)", "ωB97M-V": 29.2}, {"member": "Ir(C5Me5)(cod) (X = C5Me5, pentamethylcyclopentadienyl)", "ωB97M-V": 34.7}, {"member": "Ir(acac)(cod) (X = acac, acetylacetonato)", "ωB97M-V": 29.2}, {"member": "Ir(hfac)(cod) (X = hfac, hexafluoroacetylacetonato)", "ωB97M-V": 29.5}, {"member": "Ir(Me-amd)(cod) (X = Me-amd, N,N'-dimethylacetamidinato)", "ωB97M-V": 28.3}]}]}